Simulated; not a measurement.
{"material": "amorphous SiO₂/largely crystalline HfO₂ with an oxide layer of 75% Li and 25% Th", "family": "dipole layers between amorphous silica and largely crystalline hafnia", "design": {"dopant": "Th", "codopant": "Li", "share": 75}, "added_cations_1e14_per_cm2": {"Li": 5.44, "Th": 1.81}, "method": "Learned potentials made this structure. NEP89 quenched the two films, and PET-MAD relaxed them, and then, with every mass set to 25 u, melted the middle of the stack at 5000 K, held it at 3200 K for 4.5 ps, cooled it to 1400 K in 9 ps and then to 100 K, and relaxed it. r²SCAN at 500 eV (PAW, Γ point, dipole correction) then relaxed it for up to 12 steps, towards 0.12 eV/Å. Atoms tagged 0 stayed where the potentials put them, and those tagged 2 moved as one body. The undoped stacks' and crystalline oxides' values were calculated beforehand in the DFT code, with the same PAW files. A threshold shift is the vacuum step of a blank, which is the same stack with a layer of HfO₂, less this stack's.", "check_against_measurements": "This method missed its check: for six elements, differences between mean shifts were 0.32 V off, where 0.25 was allowed and predicting no change gives 0.44. That supports a large change's direction, and not its size. The other quantities are unchecked. No measured shift was compared for Li. No measured shift was compared for Th.", "limits": "There is no silicon channel, gate metal or fixed charge, and the layer was put at the interface by hand. The potentials have no explicit long-range electrostatics. PET-MAD's energies favour large dipoles more than r²SCAN's do, so it probably exaggerates differences between layers. The slab's free faces can set its gap. The melt's height is fixed by an assumed volume for each oxide, which the added thickness mostly repeats.", "note": "This is one small glass. Its step scatters from glass to glass by 0.6 to 1.2 V, depending on the layer, so only the mean of many is a prediction. A state's shares are as the DFT code divides it among the atoms, and another division would give other shares.", "zero_of_the_shifts": "The blank only adds HfO₂ to HfO₂, which should shift nothing, yet its vacuum step lies 0.26 ± 0.05 V from that of the stack with no layer, for an unknown cause. So the zero of these shifts is unsure by about that much, and those from the blank were mostly more negative than the measured ones.", "threshold_shift_of_all_cells_V": {"mean": -0.895, "standard_error": 0.072, "cells": 128, "mean_from_the_stack_with_no_layer": -0.631}, "r2SCAN": {"vacuum_step_hafnia_less_silica_eV": -0.128, "slab_gap_eV": 4.147, "highest_filled_state_shares": {"O": 0.93, "Si": 0.0, "Hf": 0.04, "Li": 0.02, "Th": 0.0}, "lowest_empty_state_shares": {"O": 0.66, "Si": 0.16, "Hf": 0.1, "Li": 0.05, "Th": 0.03}, "threshold_shift_V": -1.168, "largest_force_left_eV_per_angstrom": 0.094, "dopants": {"Li": {"effective_coordination_number": 3.1, "oxygen_bond_angstrom": 1.954, "share_of_its_oxygens_on_Si": 0.37, "share_of_its_oxygens_on_Hf": 0.84}, "Th": {"effective_coordination_number": 4.98, "oxygen_bond_angstrom": 2.296, "share_of_its_oxygens_on_Si": 0.45, "share_of_its_oxygens_on_Hf": 0.73}}, "Si_O_Si_bridges": 40, "oxygens_on_one_Si": 16, "O_O_bonds": 0}, "structure_from_the_learned_potentials": {"cell_angstrom": [10.5, 10.5, 28.0], "elements": "O O Si O O O O Si O O O Si O O O Si O Si Si O O O O O O O Si O Si Si O O O Si O O Si O Si O Si O O O O Si O O Si O Si O O O O Si O O Si O O Si Si O O Si Si O Si Si O O O O Hf O O O O O O O O O Hf Hf O Hf Hf O O Hf O Hf O O O Hf O Hf Hf O O O O O O Hf Hf O O O Hf Hf O O Hf O Hf O O Hf O O O Hf O O O O Hf Hf O Hf O O O Hf O O O O Hf Hf Li Li O Li O Th Li Li Li O O O Th O O", "tags": "100010011000011001001011001001101010111110011001111100111000010011110011221211122212221211122112112121212221221112121211222212211112221121112121111111111111111", "positions_angstrom": [[6.343, 9.102, 10.089], [10.329, 9.98, 5.63], [3.38, 1.358, 6.333], [6.757, 5.049, 8.526], [0.945, 9.52, 9.965], [6.169, 8.656, 5.829], [4.841, 9.188, 8.012], [3.01, 1.26, 11.892], [0.917, 6.894, 14.68], [3.032, 5.545, 5.404], [8.821, 7.913, 5.705], [7.364, 7.682, 6.373], [7.902, 3.769, 6.558], [8.375, 7.524, 10.472], [2.98, 1.916, 10.345], [0.332, 0.782, 6.448], [10.494, 8.426, 7.738], [4.26, 2.082, 9.31], [10.331, 9.633, 8.827], [9.469, 2.91, 8.554], [6.283, 7.823, 14.872], [4.723, 3.605, 9.154], [2.083, 5.555, 12.624], [5.417, 0.956, 9.477], [10.488, 4.592, 6.849], [1.016, 7.548, 5.439], [9.918, 3.902, 9.909], [3.54, 8.05, 6.067], [9.413, 3.357, 6.993], [0.693, 6.012, 13.314], [10.08, 1.945, 13.756], [0.295, 0.471, 8.051], [8.948, 5.079, 10.531], [10.304, 8.426, 6.108], [10.169, 1.711, 18.685], [1.853, 0.997, 6.012], [2.279, 9.167, 10.859], [6.903, 5.307, 14.962], [6.868, 3.31, 17.714], [8.277, 3.625, 12.842], [9.849, 3.256, 12.842], [9.912, 2.078, 6.126], [6.963, 6.157, 6.069], [5.189, 5.618, 10.759], [0.786, 4.612, 9.317], [3.625, 4.202, 6.17], [1.872, 6.428, 7.57], [2.423, 7.637, 11.163], [7.711, 8.514, 9.426], [3.618, 9.669, 10.086], [5.918, 4.47, 9.882], [10.276, 3.008, 11.23], [3.558, 1.579, 7.94], [3.666, 2.724, 5.481], [6.69, 3.348, 10.824], [5.067, 9.864, 9.442], [4.559, 0.981, 12.115], [4.324, 0.111, 5.866], [2.386, 6.914, 6.086], [5.187, 4.408, 6.538], [7.48, 7.823, 7.972], [7.417, 6.687, 14.384], [4.714, 9.126, 6.41], [2.556, 3.998, 7.394], [10.193, 6.722, 12.237], [8.772, 6.395, 11.546], [6.916, 2.826, 12.41], [2.232, 2.173, 12.924], [6.7, 4.818, 6.915], [1.29, 4.928, 7.806], [5.628, 3.305, 13.226], [8.794, 9.739, 9.274], [6.616, 5.73, 22.531], [1.365, 8.484, 20.771], [5.217, 4.244, 14.919], [1.357, 5.756, 20.579], [6.011, 3.113, 16.389], [3.101, 10.063, 18.941], [0.079, 4.496, 13.601], [4.869, 8.486, 20.759], [4.868, 0.511, 20.574], [6.616, 0.48, 22.527], [1.46, 4.777, 16.9], [3.113, 5.731, 22.525], [10.118, 9.604, 21.068], [8.364, 1.767, 22.164], [3.113, 4.617, 18.95], [8.364, 7.016, 22.161], [1.191, 0.406, 18.432], [1.634, 1.814, 16.9], [4.061, 2.07, 18.088], [4.865, 1.769, 22.158], [4.864, 3.234, 20.768], [2.993, 3.4, 17.11], [6.369, 4.48, 18.847], [10.115, 8.169, 22.596], [3.015, 7.12, 18.206], [6.737, 8.715, 16.757], [6.613, 8.171, 22.583], [4.693, 6.004, 18.414], [4.865, 7.021, 22.152], [4.31, 5.169, 16.687], [6.613, 2.921, 22.592], [6.756, 9.804, 18.828], [1.361, 3.232, 20.768], [10.112, 5.727, 22.531], [8.371, 8.481, 20.771], [10.221, 8.31, 15.979], [10.11, 4.351, 21.061], [10.112, 2.919, 22.589], [6.646, 6.952, 17.889], [10.146, 4.747, 19.015], [8.48, 5.796, 18.396], [3.112, 4.352, 21.061], [10.088, 6.937, 17.685], [3.119, 8.17, 22.582], [4.958, 0.418, 18.479], [10.119, 0.478, 22.54], [8.589, 0.774, 14.719], [1.251, 9.56, 16.756], [3.113, 2.92, 22.588], [3.118, 9.603, 21.057], [8.371, 0.505, 20.583], [4.866, 5.756, 20.576], [8.65, 9.326, 16.976], [1.364, 1.767, 22.16], [3.12, 0.479, 22.525], [8.829, 1.496, 16.469], [6.904, 1.857, 18.458], [4.183, 5.728, 13.943], [8.585, 0.52, 18.339], [6.615, 4.352, 21.062], [8.362, 3.227, 20.768], [1.362, 7.018, 22.16], [10.153, 9.721, 19.006], [10.08, 9.922, 14.665], [8.363, 5.755, 20.579], [1.314, 5.939, 18.455], [8.277, 4.117, 17.37], [2.158, 10.328, 12.013], [1.361, 0.509, 20.579], [8.705, 7.264, 15.164], [6.622, 9.604, 21.057], [3.849, 6.468, 12.07], [3.072, 8.858, 17.451], [2.596, 3.881, 13.457], [7.275, 1.285, 12.932], [4.55, 7.358, 14.588], [4.916, 9.474, 17.013], [1.637, 0.868, 14.831], [1.719, 1.214, 9.124], [10.008, 3.181, 17.531], [2.37, 5.722, 15.469], [4.565, 8.142, 12.799], [3.293, 3.244, 15.161], [7.663, 6.52, 12.745], [5.407, 10.071, 13.562], [3.525, 10.419, 14.641], [6.896, 10.306, 15.228]]}, "structure_after_r2SCAN": {"cell_angstrom": [10.5, 10.5, 28.0], "elements": "O O Si O O O O Si O O O Si O O O Si O Si Si O O O O O O O Si O Si Si O O O Si O O Si O Si O Si O O O O Si O O Si O Si O O O O Si O O Si O O Si Si O O Si Si O Si Si O O O O Hf O O O O O O O O O Hf Hf O Hf Hf O O Hf O Hf O O O Hf O Hf Hf O O O O O O Hf Hf O O O Hf Hf O O Hf O Hf O O Hf O O O Hf O O O O Hf Hf O Hf O O O Hf O O O O Hf Hf Li Li O Li O Th Li Li Li O O O Th O O", "tags": "100010011000011001001011001001101010111110011001111100111000010011110011221211122212221211122112112121212221221112121211222212211112221121112121111111111111111", "positions_angstrom": [[6.354, 9.059, 10.09], [10.329, 9.98, 5.63], [3.38, 1.358, 6.333], [6.757, 5.049, 8.526], [0.913, 9.439, 9.993], [6.169, 8.656, 5.829], [4.841, 9.188, 8.012], [3.204, 1.106, 11.842], [1.164, 6.788, 14.409], [3.032, 5.545, 5.404], [8.821, 7.913, 5.705], [7.364, 7.682, 6.373], [7.902, 3.769, 6.558], [8.527, 7.548, 10.368], [3.077, 1.855, 10.352], [0.332, 0.782, 6.448], [10.494, 8.426, 7.738], [4.305, 2.057, 9.279], [10.331, 9.633, 8.827], [9.469, 2.91, 8.554], [6.564, 7.659, 14.718], [4.723, 3.605, 9.154], [2.298, 5.323, 12.491], [5.462, 0.926, 9.398], [10.488, 4.592, 6.849], [1.016, 7.548, 5.439], [9.958, 3.877, 9.858], [3.54, 8.05, 6.067], [9.413, 3.357, 6.993], [0.898, 5.888, 13.068], [10.323, 1.862, 13.548], [0.295, 0.471, 8.051], [9.002, 5.051, 10.448], [10.304, 8.426, 6.108], [10.674, 1.488, 18.526], [1.853, 0.997, 6.012], [2.294, 9.094, 10.842], [7.281, 5.141, 14.714], [7.43, 3.079, 17.383], [8.388, 3.445, 12.671], [9.973, 3.174, 12.698], [9.912, 2.078, 6.126], [6.963, 6.157, 6.069], [5.369, 5.529, 10.789], [0.833, 4.587, 9.306], [3.625, 4.202, 6.17], [1.872, 6.428, 7.57], [2.534, 7.578, 11.175], [7.738, 8.532, 9.405], [3.591, 9.629, 10.017], [6.001, 4.381, 9.855], [10.4, 2.925, 11.093], [3.558, 1.579, 7.94], [3.666, 2.724, 5.481], [6.834, 3.186, 10.631], [5.072, 9.842, 9.453], [4.728, 0.684, 11.968], [4.324, 0.111, 5.866], [2.386, 6.914, 6.086], [5.187, 4.408, 6.538], [7.48, 7.823, 7.972], [7.729, 6.582, 14.268], [4.714, 9.126, 6.41], [2.556, 3.998, 7.394], [10.481, 6.666, 11.957], [8.991, 6.406, 11.398], [7.075, 2.6, 12.199], [2.528, 2.08, 12.886], [6.7, 4.818, 6.915], [1.29, 4.928, 7.806], [5.765, 3.079, 12.978], [8.778, 9.79, 9.223], [7.174, 5.49, 22.252], [1.924, 8.244, 20.491], [5.648, 4.019, 14.739], [1.915, 5.517, 20.3], [6.67, 2.819, 15.995], [3.634, 9.851, 18.65], [0.096, 4.492, 13.39], [5.428, 8.246, 20.48], [5.426, 0.271, 20.295], [7.174, 0.24, 22.247], [2.025, 4.671, 16.589], [3.671, 5.492, 22.246], [10.676, 9.364, 20.789], [8.922, 1.527, 21.884], [3.622, 4.413, 18.697], [8.923, 6.776, 21.882], [1.715, 0.203, 18.207], [2.061, 1.698, 16.764], [4.656, 1.878, 17.77], [5.424, 1.529, 21.878], [5.422, 2.995, 20.489], [3.477, 3.206, 16.913], [6.933, 4.219, 18.539], [10.674, 7.929, 22.316], [3.599, 6.917, 17.905], [7.276, 8.491, 16.568], [7.172, 7.932, 22.304], [5.277, 5.8, 18.176], [5.423, 6.781, 21.873], [4.935, 4.857, 16.521], [7.171, 2.681, 22.313], [7.274, 9.573, 18.563], [1.92, 2.992, 20.489], [10.671, 5.487, 22.252], [8.93, 8.241, 20.491], [10.655, 8.161, 15.77], [10.669, 4.111, 20.782], [10.67, 2.679, 22.309], [7.167, 6.728, 17.681], [10.716, 4.539, 18.726], [9.066, 5.538, 18.106], [3.67, 4.112, 20.782], [10.637, 6.744, 17.416], [3.677, 7.931, 22.303], [5.486, 0.205, 18.192], [10.677, 0.239, 22.261], [8.967, 0.585, 14.496], [1.676, 9.431, 16.458], [3.671, 2.68, 22.309], [3.677, 9.364, 20.778], [8.929, 0.265, 20.304], [5.425, 5.516, 20.296], [9.165, 9.165, 16.788], [1.922, 1.528, 21.881], [3.678, 0.24, 22.246], [9.511, 1.257, 16.202], [7.463, 1.624, 18.129], [4.421, 5.508, 13.825], [9.125, 0.316, 18.113], [7.174, 4.113, 20.783], [8.92, 2.988, 20.489], [1.92, 6.778, 21.88], [10.716, 9.481, 18.737], [10.429, 9.721, 14.37], [8.921, 5.516, 20.3], [1.883, 5.767, 18.176], [8.849, 3.875, 17.062], [2.217, 10.262, 11.997], [1.919, 0.269, 20.3], [8.94, 7.173, 15.164], [7.18, 9.364, 20.778], [4.011, 6.389, 12.028], [3.622, 8.676, 17.14], [3.245, 3.717, 13.255], [7.475, 1.073, 12.702], [4.872, 7.111, 14.519], [5.431, 9.273, 16.734], [1.886, 0.744, 14.7], [1.51, 1.477, 9.328], [10.543, 2.827, 17.214], [2.681, 5.496, 15.023], [4.719, 8.012, 12.817], [3.792, 3.022, 14.994], [7.976, 6.546, 12.645], [5.65, 9.918, 13.56], [3.793, 10.331, 14.574], [7.35, 10.111, 15.074]]}, "run_times": ["melt and quench of 2 cells with the learned potential PET-MAD, 64 runs (159 atoms): 2,558 to 6,768 s each on 4 vCPUs (AMD EPYC, Intel Xeon).", "r²SCAN relaxation, 128 runs (159 atoms): 116 to 1,027 s each on 16 vCPUs (AMD EPYC, Intel Xeon).", "HSE06 single point, 4 runs (159 atoms): 545 to 753 s each on 16 vCPUs (Intel Xeon)."]}